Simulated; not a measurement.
{"formula": "K5Na3Mo4O16", "space_group": "P1", "property": "point defect", "of": {"defect": "K on Na's site", "site": ["Na", "1a", 0.3369, 0.6683, 0.6787]}, "method": {"name": "HSE06 supercell at one k-point, with the atoms held where r²SCAN left them after a search in PBEsol, and corrected for its size", "program": "VASP 6.6.1, with our DFT code for the band gap and the permittivities, and pydefect 0.10.1 for the correction", "known_error": "This sort of defect wasn't checked systematically, but donors' levels deeper than 0.1 eV were 0.3 eV from measured ones on average, and anion vacancies' 0.5 eV; it binds localised holes less deeply than our study in r²SCAN, by up to 2 eV in the widest gaps."}, "notes": ["An electron that might trap itself beside it wasn't sought. This K has no valence electron left to give once the defect's charge is 0, so at +2 the further holes are on the host's atoms. Only the nearest neighbours are listed, so longer bonds may be left out.", "The remaining notes are on the crystal's structure and ground state.", "In a wide-gap oxide of Ti, V, Nb, Ta, Mo or W, the gap in r²SCAN is typically 0 to 15% below the measured edge of absorption, by our tests."], "caution": "Some of these results are doubtful; see the notes after them.", "structure": {"cell": {"a": 5.924, "b": 5.942, "c": 15.027, "alpha": 90.99, "beta": 89.56, "gamma": 119.13}, "sites": [["K", "1a", 0, 0, 0], ["K", "1a", 0.092, 0.0808, 0.4989], ["K", "1a", 0.4081, 0.7124, 0.1714], ["K", "1a", 0.6388, 0.3052, 0.8316], ["K", "1a", 0.7844, 0.4251, 0.3357], ["Na", "1a", 0.3369, 0.6683, 0.6787], ["Na", "1a", 0.705, 0.3585, 0.082], ["Na", "1a", 0.725, 0.3771, 0.5894], ["Mo", "1a", 0.0089, 1.0139, 0.7227], ["Mo", "1a", 0.0715, 0.0484, 0.2226], ["Mo", "1a", 0.3383, 0.6676, 0.9411], ["Mo", "1a", 0.4262, 0.7346, 0.4535], ["O", "1a", 0.0015, 0.5327, 0.9578], ["O", "1a", 0.0516, 0.1085, 0.8353], ["O", "1a", 0.1559, 0.5929, 0.5263], ["O", "1a", 0.3021, 0.225, 0.6675], ["O", "1a", 0.3169, 0.6342, 0.3435], ["O", "1a", 0.4117, 0.202, 0.2104], ["O", "1a", 0.4311, 0.7103, 0.8283], ["O", "1a", 0.4519, 0.4808, 0.9964], ["O", "1a", 0.4876, 0.973, -0.0041], ["O", "1a", 0.5732, 0.0733, 0.4673], ["O", "1a", 0.6389, 0.6221, 0.4865], ["O", "1a", 0.7585, 0.0526, 0.6735], ["O", "1a", 0.9464, 0.6915, 0.7081], ["O", "1a", 0.9367, 0.7466, 0.1657], ["O", "1a", 0.9529, 0.2314, 0.1678], ["O", "1a", 0.9652, 0.994, 0.3335]], "relaxed_in": "r²SCAN", "starting_structure": "a calculated one from the Materials Project"}, "values": {"host_band_gap_eV": 5.88, "stable_charges": [2, 1, 0], "transition_levels": [{"charges": "+2/+1", "above_valence_band_eV": 0.5, "below_conduction_band_eV": 5.37}, {"charges": "+1/0", "above_valence_band_eV": 0.67, "below_conduction_band_eV": 5.21}]}, "ground_state": {"method": "r²SCAN", "program": "our DFT code", "energy_above_hull_meV_per_atom": 6, "magnetic_order": "none"}, "notes_on_the_results": {"notes": ["Charges from +2 to −2 were calculated, in a supercell of 84 atoms whose images lie 10.2 Å apart. There, at one mean-value k-point, away from Γ, VASP relaxed 19 defect structures with PBEsol, and then, with r²SCAN, the best at each charge that the defect held. A relaxation stops, often at its first step in the second functional, once it is predicted to gain under 4 meV more in the first or 8 meV in the second, and that gain is counted. One that runs out of steps may have up to 50 meV left. The size correction (after Kumagai and Oba) uses a static permittivity of 6.0 to 8.2 by axis. Of three sites it is on the one that is lowest at a charge of 0, by 0.23 and 0.44 eV in PBEsol. Its other charges were started only there, and on another site its levels may differ.", "VASP then ran HSE06 on three of the defect's structures and on the perfect cell, with the atoms held. Those are the states that were stable in r²SCAN or might become so, and the hybrid hasn't tested any other charge. The valence-band top is the perfect cell's highest level, moved by r²SCAN's step from its k-point to the true top, and the gap of 5.9 eV is HSE06's by our DFT code.", "As the Fermi level rises through the gap, the defect's charge goes from +2 to +1, then 0. (+2/+1) lies 0.50 eV above the valence-band top and 5.37 eV below the conduction-band bottom. (+1/0) lies 0.67 eV above the valence-band top and 5.21 eV below the conduction-band bottom. No negative state was found to be stable in the gap.", "Counting from the valence-band top, the study from r²SCAN's energies, in the same gap, has (+1/0) at 1.14 eV. That study's energy at a charge of +1 isn't plain r²SCAN's, whose self-interaction tends to spread a carrier. The trapped hole's energy is taken from its orbital, as calculated in the same structure without that carrier.", "At a charge of 0, it has 6 O at 2.56 to 3.11 Å, where Na had 5 O at 2.30 to 2.54 Å. At a charge of +1, with one unpaired electron and 59% of the atoms' spin on one O, it has 6 O at 2.57 to 3.03 Å, where Na had 5 O at 2.30 to 2.54 Å, and lies 0.4 Å off the site, and 3 O atoms have moved 0.7 to 0.8 Å off their sites. At a charge of +2, it has 6 O at 2.63 to 2.85 Å, where Na had 5 O at 2.30 to 2.54 Å, and lies 0.4 Å off the site, and one O atom has moved 1.8 Å off its site, and two O have formed a bond of 1.49 Å.", "At a charge of +2, HSE06 leaves a force of 1.3 eV/Å, net of any in the perfect cell, on an atom, so that state might gain up to some tenths of an eV by relaxing. With self-interaction taken out, the study in r²SCAN traps a hole 1.14 eV from the valence-band top, at a charge of +1. Methods can differ by half an eV or more on such a carrier, even on one structure.", "The charge +1 is stable by only 0.09 eV, which is within this method's error, so it may not be stable at all. In the study in r²SCAN, the last hole at a charge of +2 is bound hardly more deeply, if at all, than one that traps itself in the perfect crystal, which gains 0.97 eV with its self-interaction avoided. So it may belong or pass to the host, and that charge may not be stable. In such a compound of Mo, HSE06's gap may be too wide as well as too narrow, and the levels' depths err with it.", "The remaining notes are on the crystal's structure and ground state.", "The crystal's relaxation moved far from the starting structure."]}, "run_times": {"this_property": ["Our DFT code, r²SCAN single point (28 atoms, 24 k-points): 16 s on 16 vCPUs (Intel Xeon).", "Our DFT code, HSE06 single point with band energies (28 atoms, 12 k-points, bands at 3 k-points): 3.5 min on 16 vCPUs (Intel Xeon).", "Our DFT code, r²SCAN single point with band energies (28 atoms, 50 k-points, bands at 4 k-points): 12 s on 16 vCPUs (AMD EPYC).", "Our DFT code, r²SCAN DFPT Γ-point phonons, permittivity and Born charges with their ground state (28 atoms, 24 k-points, further k-points of its own for the field's response): 89 s on 16 vCPUs (AMD EPYC).", "pydefect, finite-size charge corrections, 22 runs: 2 to 8 s each on 4 vCPUs, summing to 65 s.", "Its runs, timed or not, include those on the perfect crystal, and the semilocal search for the defect's structures."]}}